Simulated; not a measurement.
{"material": "amorphous SiO₂/largely crystalline HfO₂ with an oxide layer of 75% V and 25% W", "family": "dipole layers between amorphous silica and largely crystalline hafnia", "design": {"dopant": "W", "codopant": "V", "share": 75}, "added_cations_1e14_per_cm2": {"V": 5.44, "W": 1.81}, "method": "Learned potentials made this structure. NEP89 quenched the two films, and PET-MAD relaxed them, and then, with every mass set to 25 u, melted the middle of the stack at 5000 K, held it at 3200 K for 4.5 ps, cooled it to 1400 K in 9 ps and then to 100 K, and relaxed it. r²SCAN at 500 eV (PAW, Γ point, dipole correction) then relaxed it for up to 12 steps, towards 0.12 eV/Å. Atoms tagged 0 stayed where the potentials put them, and those tagged 2 moved as one body. The undoped stacks' and crystalline oxides' values were calculated beforehand in the DFT code, with the same PAW files. A threshold shift is the vacuum step of a blank, which is the same stack with a layer of HfO₂, less this stack's.", "check_against_measurements": "This method missed its check: for six elements, differences between mean shifts were 0.32 V off, where 0.25 was allowed and predicting no change gives 0.44. That supports a large change's direction, and not its size. The other quantities are unchecked. No measured shift was compared for V. No measured shift was compared for W.", "limits": "There is no silicon channel, gate metal or fixed charge, and the layer was put at the interface by hand. The potentials have no explicit long-range electrostatics. PET-MAD's energies favour large dipoles more than r²SCAN's do, so it probably exaggerates differences between layers. The slab's free faces can set its gap. The melt's height is fixed by an assumed volume for each oxide, which the added thickness mostly repeats.", "note": "This is one small glass. Its step scatters from glass to glass by 0.6 to 1.2 V, depending on the layer, so only the mean of many is a prediction. A state's shares are as the DFT code divides it among the atoms, and another division would give other shares.", "zero_of_the_shifts": "The blank only adds HfO₂ to HfO₂, which should shift nothing, yet its vacuum step lies 0.26 ± 0.05 V from that of the stack with no layer, for an unknown cause. So the zero of these shifts is unsure by about that much, and those from the blank were mostly more negative than the measured ones. This layer's mean shift is negative from the blank and positive from the stack with no layer, so the calculation doesn't show which way it moves a threshold.", "threshold_shift_of_all_cells_V": {"mean": -0.19, "standard_error": 0.072, "cells": 119, "mean_from_the_stack_with_no_layer": 0.081}, "r2SCAN": {"vacuum_step_hafnia_less_silica_eV": -2.069, "slab_gap_eV": 1.565, "highest_filled_state_shares": {"O": 0.95, "Si": 0.0, "Hf": 0.05, "V": 0.0, "W": 0.0}, "lowest_empty_state_shares": {"O": 0.26, "Si": 0.0, "Hf": 0.04, "V": 0.7, "W": 0.01}, "threshold_shift_V": 0.647, "largest_force_left_eV_per_angstrom": 0.238, "dopants": {"V": {"effective_coordination_number": 3.56, "oxygen_bond_angstrom": 1.699, "share_of_its_oxygens_on_Si": 0.19, "share_of_its_oxygens_on_Hf": 0.48}, "W": {"effective_coordination_number": 4.2, "oxygen_bond_angstrom": 1.818, "share_of_its_oxygens_on_Si": 0.0, "share_of_its_oxygens_on_Hf": 0.67}}, "Si_O_Si_bridges": 46, "oxygens_on_one_Si": 4, "O_O_bonds": 0}, "structure_from_the_learned_potentials": {"cell_angstrom": [10.5, 10.5, 30.0], "elements": "O O Si O O O O O O Si Si O Si Si Si O O O Si O O O Si O O O Si Si O O Si O O O Si O Si O O Si O O O O O Si O Si O Si Si O O Si Si Si O O O O O Si O O O O Si Si O O O O Hf Hf O Hf O O Hf O Hf O O Hf Hf O Hf O Hf O O O O O O Hf O O O O O Hf O Hf O O Hf Hf O O Hf O O O O O O O O O Hf O O O O Hf O O Hf Hf Hf O O Hf O Hf Hf O O O O O Hf O O O O O O O V O O O O V O O V V O O V O O O O O O W O V W", "tags": "10000100011111010100010000011110100100011101110110011100100100010010101011121212111122212122221111112211112121212221212212112212111122222222112211111111111111111111111111111", "positions_angstrom": [[5.186, 4.591, 10.034], [2.27, 1.735, 8.301], [4.449, 5.534, 6.103], [8.019, 7.15, 5.111], [8.524, 3.012, 6.335], [9.98, 5.268, 10.288], [5.318, 6.712, 5.363], [0.569, 9.319, 8.551], [6.514, 10.289, 7.601], [2.95, 0.771, 9.426], [1.064, 7.748, 12.108], [5.867, 8.53, 9.627], [0.603, 2.661, 12.628], [2.114, 0.221, 12.172], [6.81, 8.898, 8.419], [10.212, 3.04, 13.941], [5.598, 1.404, 5.738], [8.332, 9.058, 9.039], [6.651, 0.181, 6.003], [6.735, 7.722, 7.309], [9.37, 0.597, 7.754], [5.855, 4.434, 18.602], [8.494, 4.187, 7.448], [1.124, 5.967, 8.226], [9.398, 8.479, 6.802], [2.342, 7.92, 7.08], [1.857, 1.486, 6.713], [9.514, 3.705, 10.15], [4.384, 1.109, 10.096], [1.828, 6.45, 12.727], [7.062, 3.182, 12.062], [7.057, 4.287, 8.148], [3.947, 4.899, 12.346], [2.818, 5.676, 6.009], [5.484, 4.293, 8.493], [1.786, 3.737, 12.757], [4.62, 2.615, 6.236], [8.17, 0.663, 5.566], [8.886, 5.684, 7.032], [6.007, 8.318, 11.226], [1.855, 9.136, 12.393], [5.125, 6.97, 11.459], [1.88, 10.378, 6.481], [3.619, 0.7, 12.566], [10.478, 2.802, 11.121], [0.888, 5.959, 9.823], [4.791, 5.529, 7.699], [2.387, 5.063, 12.093], [5.572, 9.775, 11.796], [1.972, 9.331, 7.715], [1.638, 6.504, 6.76], [8.052, 3.309, 10.757], [1.05, 1.144, 12.962], [5.211, 5.352, 11.48], [9.27, 1.555, 6.431], [6.573, 7.714, 5.689], [0.944, 7.437, 10.502], [0.367, 1.914, 6.154], [4.869, 4.063, 5.504], [6.004, 1.955, 11.875], [4.868, 2.918, 7.837], [9.285, 6.987, 6.149], [3.149, 9.836, 8.707], [6.463, 4.68, 12.228], [9.59, 3.572, 8.476], [6.321, 9.27, 5.216], [4.939, 0.767, 11.605], [9.541, 9.507, 8.058], [1.878, 0.601, 10.616], [3.066, 2.214, 5.916], [2.082, 5.081, 10.492], [0.346, 6.641, 5.758], [8.326, 0.279, 16.992], [7.764, 4.129, 17.755], [8.481, 9.798, 13.228], [3.143, 0.761, 23.352], [5.5, 2.012, 14.937], [8.393, 9.852, 22.873], [5.12, 9.173, 20.867], [6.642, 7.447, 24.886], [9.876, 1.859, 19.692], [4.831, 7.261, 19.853], [3.631, 5.664, 18.345], [3.573, 7.817, 18.369], [10.142, 6.008, 23.363], [3.139, 4.634, 24.837], [8.396, 3.344, 24.46], [6.667, 5.412, 21.179], [4.894, 8.595, 24.457], [10.063, 8.559, 20.554], [1.394, 7.124, 23.071], [4.891, 1.879, 23.066], [4.893, 7.126, 23.068], [3.141, 9.885, 24.82], [10.186, 5.86, 21.214], [8.276, 9.753, 20.787], [6.529, 7.802, 14.414], [8.641, 0.319, 19.03], [2.297, 8.868, 17.053], [10.278, 3.337, 20.995], [10.141, 7.446, 24.886], [3.143, 6.008, 23.363], [1.78, 7.732, 19.42], [1.706, 4.206, 20.82], [7.358, 2.081, 17.113], [4.951, 7.68, 16.791], [6.642, 6.011, 23.36], [3.191, 1.291, 19.217], [10.147, 2.194, 24.88], [4.934, 4.48, 15.984], [8.393, 8.598, 24.458], [3.496, 3.415, 20.172], [8.398, 4.603, 22.88], [1.397, 1.878, 23.061], [1.388, 9.85, 22.873], [6.559, 0.324, 21.224], [6.645, 9.89, 24.829], [1.307, 0.028, 19.114], [4.898, 9.851, 22.874], [10.148, 4.636, 24.837], [1.611, 9.372, 20.865], [3.143, 2.191, 24.886], [8.78, 5.499, 18.991], [10.068, 0.615, 21.232], [4.888, 4.6, 22.881], [4.892, 3.344, 24.461], [9.884, 3.102, 17.63], [6.643, 4.637, 24.831], [4.815, 5.293, 20.381], [8.551, 4.603, 20.803], [10.396, 6.946, 19.434], [3.007, 5.695, 21.256], [8.391, 7.127, 23.069], [10.145, 0.759, 23.353], [6.643, 2.197, 24.882], [1.393, 8.594, 24.458], [6.643, 0.761, 23.354], [3.145, 7.444, 24.889], [10.142, 9.888, 24.828], [8.394, 1.878, 23.066], [7.773, 0.65, 15.103], [2.897, 0.696, 21.112], [1.396, 3.343, 24.459], [1.393, 4.599, 22.878], [1.375, 2.565, 19.139], [1.006, 7.421, 15.236], [7.8, 3.935, 15.687], [8.809, 7.794, 15.145], [8.155, 3.024, 19.595], [2.415, 1.023, 17.116], [1.39, 10.255, 17.338], [7.452, 7.89, 11.812], [2.335, 3.814, 16.876], [10.063, 7.824, 12.707], [10.299, 0.03, 16.681], [7.045, 2.199, 15.137], [7.761, 2.894, 13.503], [10.1, 5.152, 15.847], [10.151, 6.979, 15.91], [8.447, 8.244, 13.252], [7.292, 9.081, 17.085], [6.965, 8.355, 20.649], [0.958, 3.755, 17.864], [10.106, 7.538, 17.555], [4.403, 2.339, 17.895], [4.156, 9.824, 19.11], [8.884, 5.427, 13.454], [3.249, 8.574, 21.433], [1.032, 5.088, 18.978], [4.262, 4.108, 17.492], [7.285, 6.12, 16.844], [9.155, 4.296, 14.524], [6.644, 7.635, 16.17]]}, "structure_after_r2SCAN": {"cell_angstrom": [10.5, 10.5, 30.0], "elements": "O O Si O O O O O O Si Si O Si Si Si O O O Si O O O Si O O O Si Si O O Si O O O Si O Si O O Si O O O O O Si O Si O Si Si O O Si Si Si O O O O O Si O O O O Si Si O O O O Hf Hf O Hf O O Hf O Hf O O Hf Hf O Hf O Hf O O O O O O Hf O O O O O Hf O Hf O O Hf Hf O O Hf O O O O O O O O O Hf O O O O Hf O O Hf Hf Hf O O Hf O Hf Hf O O O O O Hf O O O O O O O V O O O O V O O V V O O V O O O O O O W O V W", "tags": "10000100011111010100010000011110100100011101110110011100100100010010101011121212111122212122221111112211112121212221212212112212111122222222112211111111111111111111111111111", "positions_angstrom": [[5.199, 4.593, 10.044], [2.27, 1.735, 8.301], [4.449, 5.534, 6.103], [8.019, 7.15, 5.111], [8.524, 3.012, 6.335], [10.002, 5.269, 10.294], [5.318, 6.712, 5.363], [0.569, 9.319, 8.551], [6.514, 10.289, 7.601], [2.945, 0.77, 9.424], [1.061, 7.776, 12.104], [5.857, 8.572, 9.628], [0.645, 2.697, 12.578], [2.102, 0.24, 12.173], [6.81, 8.898, 8.419], [10.334, 3.303, 13.865], [5.598, 1.404, 5.738], [8.331, 9.054, 9.037], [6.651, 0.181, 6.003], [6.735, 7.722, 7.309], [9.37, 0.597, 7.754], [6.397, 4.64, 18.598], [8.494, 4.187, 7.448], [1.124, 5.967, 8.226], [9.398, 8.479, 6.802], [2.342, 7.92, 7.08], [1.857, 1.486, 6.713], [9.511, 3.714, 10.136], [4.372, 1.117, 10.104], [1.738, 6.42, 12.736], [7.075, 3.177, 12.029], [7.057, 4.287, 8.148], [3.971, 5.016, 12.372], [2.818, 5.676, 6.009], [5.484, 4.293, 8.493], [1.927, 3.66, 12.615], [4.62, 2.615, 6.236], [8.17, 0.663, 5.566], [8.886, 5.684, 7.032], [6.026, 8.362, 11.218], [1.899, 9.142, 12.37], [5.21, 6.984, 11.456], [1.88, 10.378, 6.481], [3.603, 0.733, 12.58], [10.468, 2.808, 11.101], [0.897, 5.98, 9.82], [4.791, 5.529, 7.699], [2.415, 5.086, 12.067], [5.551, 9.794, 11.815], [1.972, 9.331, 7.715], [1.638, 6.504, 6.76], [8.036, 3.328, 10.713], [1.02, 1.165, 12.959], [5.249, 5.366, 11.482], [9.27, 1.555, 6.431], [6.573, 7.714, 5.689], [0.928, 7.457, 10.507], [0.367, 1.914, 6.154], [4.869, 4.063, 5.504], [5.987, 1.972, 11.881], [4.868, 2.918, 7.837], [9.285, 6.987, 6.149], [3.149, 9.836, 8.707], [6.47, 4.664, 12.253], [9.59, 3.572, 8.476], [6.321, 9.27, 5.216], [4.92, 0.788, 11.611], [9.541, 9.507, 8.058], [1.873, 0.618, 10.618], [3.066, 2.214, 5.916], [2.131, 5.146, 10.468], [0.346, 6.641, 5.758], [8.836, 0.442, 16.991], [8.298, 4.35, 17.718], [8.464, 10.017, 13.037], [3.684, 0.973, 23.352], [6.0, 2.071, 15.191], [8.934, 10.064, 22.874], [5.666, 9.373, 20.877], [7.183, 7.659, 24.887], [10.438, 2.011, 19.717], [5.378, 7.454, 19.876], [4.162, 5.864, 18.368], [4.09, 8.004, 18.411], [10.684, 6.22, 23.364], [3.68, 4.846, 24.837], [8.937, 3.556, 24.46], [7.218, 5.591, 21.172], [5.435, 8.807, 24.458], [10.58, 8.756, 20.56], [1.935, 7.336, 23.071], [5.433, 2.091, 23.067], [5.434, 7.338, 23.069], [3.682, 10.097, 24.82], [10.75, 6.055, 21.198], [8.806, 9.945, 20.79], [6.874, 8.0, 14.41], [9.195, 0.507, 19.047], [2.804, 9.029, 17.096], [10.84, 3.523, 20.99], [10.682, 7.658, 24.886], [3.684, 6.22, 23.364], [2.292, 7.92, 19.442], [2.224, 4.455, 20.831], [8.04, 2.295, 17.12], [5.41, 7.847, 16.809], [7.183, 6.223, 23.361], [3.729, 1.474, 19.208], [10.688, 2.406, 24.88], [5.481, 4.694, 15.986], [8.934, 8.81, 24.459], [3.971, 3.621, 20.15], [8.939, 4.815, 22.881], [1.938, 2.09, 23.062], [1.93, 10.062, 22.873], [7.095, 0.527, 21.215], [7.186, 10.102, 24.83], [1.85, 0.22, 19.117], [5.439, 10.063, 22.874], [10.689, 4.848, 24.838], [2.149, 9.556, 20.869], [3.684, 2.403, 24.887], [9.288, 5.747, 18.992], [10.602, 0.819, 21.247], [5.43, 4.812, 22.881], [5.433, 3.556, 24.462], [10.468, 3.692, 17.368], [7.184, 4.849, 24.832], [5.366, 5.49, 20.384], [9.113, 4.81, 20.782], [10.895, 7.177, 19.395], [3.555, 5.9, 21.263], [8.933, 7.339, 23.07], [10.686, 0.971, 23.354], [7.184, 2.409, 24.883], [1.934, 8.806, 24.458], [7.184, 0.973, 23.355], [3.686, 7.656, 24.89], [10.683, 10.1, 24.829], [8.935, 2.09, 23.067], [8.332, 0.796, 15.121], [3.422, 0.905, 21.111], [1.937, 3.555, 24.46], [1.934, 4.811, 22.879], [1.848, 2.732, 19.041], [1.279, 8.152, 15.076], [8.22, 4.156, 15.624], [9.08, 8.299, 15.214], [8.776, 3.248, 19.527], [3.005, 1.187, 17.124], [1.938, 10.448, 17.331], [7.498, 7.993, 11.793], [2.879, 4.096, 16.825], [10.078, 7.956, 12.727], [10.836, 0.311, 16.744], [7.55, 2.337, 15.103], [7.88, 2.858, 13.396], [10.498, 5.735, 15.46], [10.526, 7.511, 15.801], [8.463, 8.468, 13.203], [7.641, 9.332, 17.175], [7.512, 8.539, 20.67], [1.535, 4.005, 17.855], [10.609, 7.822, 17.522], [4.933, 2.559, 17.903], [4.697, 10.03, 19.126], [8.872, 5.626, 13.322], [3.792, 8.781, 21.431], [1.574, 5.326, 18.969], [4.794, 4.32, 17.486], [7.801, 6.379, 16.812], [9.462, 4.703, 14.456], [7.098, 7.886, 16.186]]}, "run_times": ["melt and quench of 2 cells with the learned potential PET-MAD, 64 runs (173 atoms): 3,516 to 6,441 s each on 4 vCPUs (AMD EPYC).", "r²SCAN relaxation, 128 runs (173 atoms): 107 to 1,546 s each on 16 vCPUs (AMD EPYC, Intel Xeon).", "HSE06 single point, 4 runs (173 atoms): 647 to 3,188 s each on 16 vCPUs (AMD EPYC, Intel Xeon)."]}